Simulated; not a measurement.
{"formula": "Ag3InGa2Se6", "space_group": "I-4", "property": "effective masses", "method": {"name": "r²SCAN+rVV10 without spin–orbit coupling or phonons, as the bare bands' conductivity masses, averaged over each edge's carriers at 300 K", "program": "The DFT code and BoltzTraP2 26.3.1"}, "notes": ["A carrier's mass is the harmonic mean over directions.", "The distance to the next band is the least at one k-point, among the states within 0.1 eV of the edge.", "Spin–orbit coupling on its heavy atoms can change the masses markedly.", "The remaining notes are on the crystal's structure and ground state.", "r²SCAN+rVV10 puts Cu's and Ag's filled d levels too high, so such a compound's gap is typically 0.6 to 1.1 eV too narrow, and can close."], "caution": "Some of these results are doubtful; see the notes after them.", "values": {"electron_mass_mₑ": 0.099, "electron_masses_by_direction_mₑ": {"in the ab plane": 0.1, "along c": 0.091}, "electron_density_of_states_mass_mₑ": 0.092, "effective_density_of_conduction_states_at_300_K_per_cm3": 7e+17, "conduction_bottom_at": "Γ", "distance_to_the_next_conduction_band_eV": 1.52, "hole_mass_mₑ": 0.63, "hole_masses_by_direction_mₑ": {"in the ab plane": 0.9, "along c": 0.4}, "hole_density_of_states_mass_mₑ": 0.76, "effective_density_of_valence_states_at_300_K_per_cm3": 1.7e+19, "valence_top_at": "Γ", "distance_to_the_next_valence_band_eV": 0.05}, "structure": {"cell": {"a": 6.027, "c": 33.686}, "sites": [["Ag", "2a", 0, 0, 0], ["Ag", "2c", 0, 0.5, 0.25], ["Ag", "4e", 0, 0, 0.3364], ["Ag", "4f", 0, 0.5, 0.5798], ["In", "4e", 0, 0, 0.166], ["Ga", "2b", 0, 0, 0.5], ["Ga", "2d", 0, 0.5, 0.75], ["Ga", "4f", 0, 0.5, 0.0804], ["Se", "8g", 0.2189, 0.2512, 0.46], ["Se", "8g", 0.229, 0.2606, 0.1204], ["Se", "8g", 0.2341, 0.2666, 0.7904]], "relaxed_in": "r²SCAN+rVV10", "starting_structure": "a calculated one from the Materials Project"}, "ground_state": {"method": "r²SCAN+rVV10", "program": "dft", "energy_above_hull_meV_per_atom": 1, "magnetic_order": "none"}, "notes_on_the_results": {"notes": ["The gap of these bands, 0.68 eV, is well under HSE06's with spin–orbit coupling, 1.22, so a light band's mass is probably too light."], "on_the_method": {"known_error": "These bands' gap is far from HSE06's, which our tests don't cover, and a light band's mass can then be off by a factor of two or more."}}, "run_times": {"this_property": ["r²SCAN+rVV10 single point with band energies, 6 runs (24 atoms, 49 k-points): from 42 s (bands at 21 k-points) to 5.9 min (bands at 233 k-points) on 16 vCPUs, summing to 17 min.", "BoltzTraP2, band interpolation and Boltzmann transport (24 atoms, 5 bands, 592 irreducible k-points): 9 s on 4 vCPUs (AMD EPYC).", "Together these used 4.6 vCPU-hours."]}}